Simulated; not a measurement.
{"formula": "Cs3Ag4Cl9", "space_group": "R-3m", "property": "band gap", "method": {"name": "HSE06, without phonons or spin–orbit coupling", "program": "dft", "known_error": "In our tests HSE06 closed several narrow gaps, of up to 0.3 eV, and an optical one of 0.75 eV. A zero can also be false where the real crystal has a lower symmetry."}, "notes": ["The calculation keeps the crystal's symmetry, so it could miss a gap that needs orbitals or charges to order, or atoms to pair."], "caution": "The crystal's structure or ground state is in some doubt; see the notes after the results.", "values": {"band_gap_eV": 0.0}, "structure": {"cell": {"a": 7.172, "c": 29.032}, "sites": [["Cs", "3a", 0, 0, 0], ["Cs", "6c", 0, 0, 0.4284], ["Ag", "6c", 0, 0, 0.1644], ["Ag", "6c", 0, 0, 0.2811], ["Cl", "9e", 0.5, 0, 0], ["Cl", "18h", 0.1671, 0.8329, 0.7733]], "relaxed_in": "r²SCAN+rVV10", "starting_structure": "a calculated one from the Alexandria database"}, "ground_state": {"method": "r²SCAN+rVV10", "program": "dft", "energy_above_hull_meV_per_atom": 21, "band_gap_eV": 0.0, "magnetic_order": "none"}, "notes_on_the_results": {"notes": ["The valence and conduction bands overlap, by at least 0.55 eV.", "The remaining notes are on the crystal's structure and ground state.", "By the formula's charges, there are holes on its Ag or its anions, which r²SCAN+rVV10 may spread too far. So the real crystal may have moments or a gap, as most other salts with such holes do in our calculations."]}, "run_times": {"this_property": ["HSE06 single point with band energies (16 atoms, 49 k-points, bands at 7 k-points): 36 s on 16 vCPUs (AMD EPYC).", "HSE06 single point (16 atoms, 49 k-points): 17 s on 16 vCPUs (AMD EPYC).", "Together these used 14 vCPU-minutes."]}}